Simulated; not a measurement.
{"formula": "K3ThCl7", "space_group": "Cm", "property": "refractive index and optical absorption", "method": {"name": "r²SCAN+rVV10 by independent particles, moved to HSE06's gap, without excitons, local fields, phonons or spin–orbit coupling", "program": "dft", "known_error": "In our tests on 54 crystals with direct gaps over 1.2 eV, it missed the refractive index measured below the gap by 3% on average, while Abbe numbers were about a quarter too high, and absorption near the edge was often only half the measured."}, "notes": ["The onsets rest on HSE06's gap, which is too narrow in such halides, and leave out excitons, which lower a real edge and so take back part of that error. In our tests on five, that gap lay from 1.5 eV under the measured edge of absorption to 0.3 above it.", "The remaining notes are on the crystal's structure and ground state.", "The gap of a halide in r²SCAN+rVV10 is typically 25 to 35% too narrow, by our tests."], "values": {"refractive_index_at_long_wavelengths": 1.62, "electronic_permittivity": 2.63, "refractive_index_at_589_nm": 1.64, "birefringence_at_long_wavelengths": 0.005, "birefringence_at_589_nm": 0.006, "abbe_number": 44, "onset_of_direct_absorption_at_1_per_μm_eV": 6.11, "onset_above_band_gap_eV": 0.11, "onset_of_direct_absorption_at_10_per_μm_eV": 6.32, "direct_absorption_at_589_nm_per_μm": 0, "efficiency_of_an_ideal_solar_cell_0.5_μm_thick_by_direct_absorption_percent": 0.0}, "structure": {"cell": {"a": 10.406, "b": 9.785, "c": 8.306, "beta": 123.41}, "sites": [["K", "2a", 0, 0, 0], ["K", "4b", 0.0093, 0.2693, 0.5115], ["Th", "2a", 0.4459, 0, 0.9679], ["Cl", "2a", 0.1227, 0, 0.7332], ["Cl", "2a", 0.3506, 0, 0.2207], ["Cl", "2a", 0.6478, 0, 0.8507], ["Cl", "4b", 0.1388, 0.3079, 0.2343], ["Cl", "4b", 0.3631, 0.2349, 0.7501]], "relaxed_in": "r²SCAN+rVV10", "starting_structure": "a calculated one from the Alexandria database"}, "ground_state": {"method": "r²SCAN+rVV10", "program": "dft", "energy_above_hull_meV_per_atom": 32, "magnetic_order": "none"}, "notes_on_the_results": {"notes": ["Every transition is moved up by 1.28 eV, which makes the least direct gap 6.04 eV, as in HSE06. The band gap in HSE06 is 6.00 eV, and without phonons nothing is absorbed between the two.", "The transition across r²SCAN+rVV10's least direct gap, at Γ, is weak: its Kane energy 2|p|²/m is 0.02 eV, as a mean over polarisations. The first transition at that point whose mean Kane energy is 1 eV or more lies 1.27 eV higher.", "Some polarisation reaches 1 per μm at 6.06 eV, and at 6.17 eV all of them do, a spread of 0.11 eV. The first polarisation lies along b and the last at 51° from a, 90° apart.", "Up to 13 eV, the mean ε₂, smoothed by 0.1 eV, has peaks of 2.0 at 6.8 eV, 1.7 at 7.5 eV, 2.4 at 8.3 eV and 3.6 at 10.2 eV."]}, "run_times": {"this_property": ["HSE06 single point with band energies (11 atoms, 18 k-points, bands at 5 k-points): 11 s on 16 vCPUs (AMD EPYC).", "r²SCAN+rVV10 single point with independent-particle optics (11 atoms, 48 k-points, 118 bands, k·p interpolation between the k-points): 70 s on 4 vCPUs (Intel Xeon).", "r²SCAN+rVV10 single point with independent-particle optics (11 atoms, 48 k-points, 1 k-point for the optics, 46 empty bands): 45 s on 4 vCPUs (Intel Xeon).", "Together these used 11 vCPU-minutes."]}}